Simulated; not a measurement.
{"formula": "Ca2Pd3AlSi4", "space_group": "P-4m2", "property": "orbital make-up of the electronic states", "method": {"name": "r²SCAN, with Löwdin's projections of the states", "program": "our DFT code", "known_error": "In our tests on 61 crystals, our DFT code and VASP agreed within 0.05 eV on a centre and 1 point on a share nine times in ten, but another choice of orbitals often changes a share by 10 to 60% of itself, and typically moves a centre by 0.1 eV, or by 0.3 for an early metal's d and 0.7 for a metal's p."}, "notes": ["Our DFT code projects the states on free atoms' orbitals, made orthogonal by Löwdin's method, and our own script averages over energy, so counts and shares are approximate.", "A shell's centre is the mean energy of the middle 80% of its filled states, over all its element's atoms, and its marks are the means around their 10% and 90% points. Its count includes its share of the bonds, so a formally empty shell has one too.", "Energies are from the Fermi level, and states are counted down to −12 eV, or −17 for Al 3p and Si 3p. A shell may have gaps between its marks, so its centre is a mean and needn't be a level. Weight in a distant band can pull a mark far out, and the centre too.", "Densities of states are of both spins, and are converged to about 5%, except beside narrow peaks and in dips. Those at the Fermi level are averaged over about 0.1 eV, so beside a steep edge they take in its tail.", "The rest of the states lies in shells that aren't named, such as most elements' outer s, or in no orbital, as between the atoms. Most metals' empty p shells aren't projected on, so their neighbours' counts and shares take in part of that weight.", "The empty d shell of Ca is projected on for the shares, and not for the counts.", "The d shell of Ca is wide enough to take in part of the neighbours' states, so its weight at the Fermi level can be too high."], "structure": {"cell": {"a": 4.085, "c": 10.52}, "sites": [["Ca", "2g", 0, 0.5, 0.2535], ["Pd", "1a", 0, 0, 0], ["Pd", "2g", 0, 0.5, 0.6262], ["Al", "1b", 0.5, 0.5, 0], ["Si", "1c", 0.5, 0.5, 0.5], ["Si", "1d", 0, 0, 0.5], ["Si", "2g", 0, 0.5, 0.8569]], "relaxed_in": "r²SCAN", "starting_structure": "a calculated one from the Alexandria database"}, "values": {"filled_shells": {"Pd 4d": {"electrons_per_atom": 9.3, "centre_eV": -4.12, "lower_mark_eV": -5.9, "upper_mark_eV": -2.1}, "Al 3p": {"electrons_per_atom": 2.3, "centre_eV": -4.27, "lower_mark_eV": -8.8, "upper_mark_eV": -1.0}, "Si 3p": {"electrons_per_atom": 3.1, "centre_eV": -3.32, "lower_mark_eV": -6.7, "upper_mark_eV": -0.6}}, "states_at_the_fermi_level_per_eV_per_atom": 0.36, "mean_states_per_eV_per_atom_in_ranges_from_the_fermi_level": {"−1.5 to 0 eV": 0.45, "−0.3 to 0 eV": 0.37, "0 to 0.3 eV": 0.31, "0 to 1.5 eV": 0.28}, "shares_at_the_fermi_level_percent": {"Si 3p": 48, "Pd 4d": 18, "Ca 3d": 16, "Al 3p": 4, "the rest": 14}, "states_at_the_fermi_level_per_eV_per_atom_of_its_element": {"Ca 3d": 0.28, "Pd 4d": 0.22, "Al 3p": 0.15, "Si 3p": 0.43}}, "ground_state": {"method": "r²SCAN", "program": "our DFT code", "energy_above_hull_meV_per_atom": 50, "magnetic_order": "none"}, "notes_on_the_results": {"notes": ["Within 1.5 eV of the Fermi level the density of states, per eV and atom and averaged over about 0.1 eV, is highest (0.54) at −1.05 eV. Within 1.5 eV of the Fermi level it is lowest (0.22) at +1.00 eV."]}, "run_times": {"this_property": ["Our DFT code, r²SCAN single point with density of states, 2 runs (10 atoms, 324 k-points, 1,792-point k-mesh for the density of states): 23 s each on 16 vCPUs (AMD EPYC).", "Of these, the runs added for the analysis of the shells (methods run: r²SCAN) used 6.1 vCPU-minutes.", "Of these, the runs added for the analysis of the Fermi level (methods run: r²SCAN) used 6.1 vCPU-minutes.", "A calculation may also rest on runs that weren't added for it."]}}